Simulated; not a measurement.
{"what": "the Br 3d, Si 2p and O 1s XPS lines at a defect", "defect": "a dangling bond on Si, backed by two Ge and one O", "passivant": "Br", "place": "0.4 Å into the Si₀.₇₅Ge₀.₂₅ from interface 4, the lower (001) face of Si₀.₇₅Ge₀.₂₅ under SiO₂", "stack": "HfO₂/SiO₂ on Si₀.₇₅Ge₀.₂₅(001)", "series": ["XPS lines: one dangling bond's passivants (at H114, a dangling bond on Si, backed by two Ge and one O) in a stack of HfO₂/SiO₂ on Si₀.₇₅Ge₀.₂₅(001), by the passivant", "XPS lines: Br on the dangling bonds in a stack of HfO₂/SiO₂ on Si₀.₇₅Ge₀.₂₅(001)"], "model": "The clean cell has 289 atoms and is 10.9 × 10.9 Å in the plane. It repeats 16 Å of Si₀.₇₅Ge₀.₂₅, 6 Å of amorphous SiO₂, 10 Å of amorphous HfO₂ and 6 Å of amorphous SiO₂, with no vacuum. The cell is a periodic stack of 16 Å of Si₀.₇₅Ge₀.₂₅(001), at Si's r²SCAN lattice in the plane, and 10 Å of amorphous HfO₂, of about 9.5 g/cm³, with 6 Å of amorphous SiO₂ between them on each side. The alloy is ordered, and its outermost plane on each face is all Si. The channel's two faces have 24 Si–O and 4 Si–H bonds, and 2 Si–Si between their own atoms. The film has just enough oxygen to close every shell. The learned potentials NEP89 and PET-MAD melted the film and cooled it over about 160 ps, with restraints that kept the faces' chosen bonds, the layers and a small dipole, and kept it from crystallising. It was chosen from several such quenches for a clean gap and a weak field in the channel, in r²SCAN, as HfO₂/SiO₂ on Si(001), whose elements were then changed. r²SCAN made and undid 12 defects in it, to let it settle, and relaxed its atoms and its period. A real interface has many local structures, and this is only one model.", "method": "XPS binding energies by ΔSCF in VASP 6.6.1, with plane waves to 420 eV and PAW potentials, in the screened hybrid HSE06, the meta-GGA r²SCAN and the GGA PBEsol, each self-consistent. A binding energy is the total energy with one core electron taken from one atom, less the ground state's, with the atoms held. The valence electrons relax about the hole. The hole is spherical and has no spin, and the other core electrons are frozen, so there are no multiplets, spin–orbit splittings, satellites or widths. The structures were relaxed beforehand in our DFT code's HSE06. The runs have the one k-point (¼, ¼, ¼). The electron leaves the cell, and the hole's periodic images are removed by this study's own solution of Komsa and Pasquarello's model, with the layers' calculated optical permittivities. That leaves a lone hole at its nearest interface, with the thick layer on each side going on for ever, and with any layer of under 8.5 Å between them as it is. No layer has free carriers. The defect has the lowest form that a search found near its site, from starts that were built by rule or proposed by learned potentials. It's named as it was built, and its bonds show what it became. Only a few of the added and near atoms have a hole. Most near ones were picked for a bond to an added atom or for the largest change of their potential in our DFT code, so they aren't typical. Each charge has the spin that a search for lower electronic states found in our DFT code, and keeps it with the hole. Of the charges that stayed at the defect, those given are up to three that HSE06 has lowest as the Fermi level crosses the gap of Si₀.₇₅Ge₀.₂₅, with the one at its top, and the neutral one of a bare O vacancy. None under −4 was tried, and those over +4 only for some impurities and added protons. The defect's own images are removed by that model too, with static permittivities, and its cell is lined up with the clean stack at the far atoms. The PAW files are Br_GW, Ge_d_GW, H, Hf_sv_GW, O and Si_GW. VASP's warning from BRMIX comes once, as a charged cell's run starts from neutral atoms' densities, and is harmless there. Where mixing didn't settle, a run went on by direct minimisation, and any error from FEXCP is that first try's.", "known_errors": "Against measurements, this study's HSE06 values (r²SCAN's at metals) were off on average by 0.32 eV (28.4%) in 55 shifts of atoms at interfaces or defects (with the right sign in 50 of the 51 of 0.3 eV or more), 0.33 eV (12.1%) in 16 shifts between layers (with the right sign in 16 of the 16 of 0.3 eV or more) and 0.42 eV (42% of a typical shift of 1 eV) in 38 lines counted from another element's or from a metal's Fermi level. Our marks are 25% with nine right signs in ten for each of the first two groups, and 0.5 eV for the third. By those, the first misses. Without GeO₂'s values, whose miss led us to change Ge's PAW file, the first group was 0.29 eV (26.6%) off, and the first misses. 49 more measured values have no calculated one. A measured peak's assignment to a bonding is itself often inferred, and some were measured on another shell, as Ga's and Ge's 3d. Of the shifts in the first two groups, Si's 36 were 0.20 eV (10.8%) off; O's 12 were 0.50 eV (32.1%) off. As a test of the frozen core, HSE06's shifts between gas molecules were set against all-electron ΔSCF in PySCF: Br 3d wasn't tested; Si 2p was, on average over 5 shifts, 0.26 eV (12%) too large; O 1s was, on average over 15 shifts, 0.02 eV (1%) off. In r²SCAN, a cell of twice the area moved six shifts in three clean stacks by up to 0.04 eV (4% of a shift of 1 eV), and a 4 × 4 mesh of k-points by up to 0.01. A shift between two layers includes this model's interface dipole. Its error can only be judged from the band offsets, which have the functional's own error too. In our DFT code's HSE06 its barrier for holes from amorphous HfO₂ into amorphous SiO₂, as a mean over its interfaces, is 0.54 eV (53%) under the median of 2 laboratories' measurements. Over this study's defects the size checks average 0.02, 0.03 and 0.07 eV at charges 0, ±1 and ±2 (about 9, 3 and 6% of the initial-state changes), though far-reaching forms have none. At ±3 and ±4, where few have one, the correction for the defect's images averages 0.4 eV (25%). No higher charge has one, so those are the least sure. ", "notes": ["A hole and its periodic images can pull an empty level under the filled ones, and the lowest state then has electrons in that level, which sudden photoemission need not put there. Where that happened or was likely, or the run didn't settle, the value is instead that of the state which direct minimisation reaches from the ground state's orbitals, with no empty bands, of which VASP warns. That is so in r²SCAN and PBEsol for O212 in the clean stack, O247 in the clean stack and O142 in the clean stack."], "conventions": "A shift is positive where the binding energy is higher, and counts from a layer's mean line in the clean stack: Si 2p from that of the Si₀.₇₅Ge₀.₂₅ and O 1s from that of the amorphous SiO₂ between interfaces 1 and 2. A mean line is that of the layer's regular inner atoms, with their mean initial state and the mean screening of up to three of them. A shift's initial-state part is that of the core's Kohn–Sham level in the ground state, and its final-state part is the rest, which comes from how the hole is screened. Each binding energy is calculated as a difference from the same line in a gas, and put on an absolute scale by the measured Br 3d₅/₂ at 77.19 eV in HBr (as given in Jolly and Perry, Lawrence Berkeley Laboratory report LBL-2565, 1974, on an old scale that is probably about 0.2 eV low), Si 2p at 107.3 eV in SiH₄ (as given in Ozaki, arXiv:1607.05544, 2016) and O 1s at 539.9 eV in H₂O (as given in Huang, J. Chem. Theory Comput., 20, 7990, 2024). A shift uses no measured value. The valence edge of Si₀.₇₅Ge₀.₂₅ is its bulk's, at the layer's middle in the clean stack, in each functional's own bands, and a crystal's includes spin–orbit coupling. Its distance from this cell's last filled level is our DFT code's, with r²SCAN's for PBEsol. A measurement from the Fermi level is higher by that level's height over the edge. An IAO charge is an atom's charge in our DFT code's intrinsic atomic orbitals, in HSE06, without the hole. Atoms keep their numbers in the clean stack. A depth counts from the plane that divides two layers, which an interface's own atoms can lie on either side of. Interface 1 is the upper (001) face of Si₀.₇₅Ge₀.₂₅ under SiO₂. Interface 2 is the first interface of SiO₂ with HfO₂. Interface 3 is the second interface of SiO₂ with HfO₂. Interface 4 is the lower (001) face of Si₀.₇₅Ge₀.₂₅ under SiO₂. Added atoms follow the last. A change is an atom's binding energy with the defect, less its own in the clean stack. Places in Å count from the defect's centre, with z across the layers.", "mean_lines_of_the_clean_stack": [{"line": "Si 2p", "layer": "Si₀.₇₅Ge₀.₂₅", "inner_atoms": 48, "of_which_a_hole_counts_in_the_mean": 1, "shift_eV": "the zero", "Si 2p binding energy from the valence edge of Si₀.₇₅Ge₀.₂₅, eV": {"HSE06": 99.41, "r²SCAN": 99.54, "PBEsol": 99.83}, "standard_deviation_of_their_initial_state_shifts_in_PBEsol_eV": 0.08, "slope_of_the_layer's_initial_state_shifts_along_z_in_PBEsol_eV_per_nm": 0.04, "part of the line that is screening by the other layers, in the continuum model, eV": 0.02}, {"line": "Si 2p", "layer": "amorphous SiO₂ between interfaces 1 and 2", "inner_atoms": 9, "of_which_a_hole_counts_in_the_mean": 3, "shift_eV": {"HSE06": 3.74, "r²SCAN": 3.82, "PBEsol": 3.44}, "Si 2p binding energy from the valence edge of Si₀.₇₅Ge₀.₂₅, eV": {"HSE06": 103.14, "r²SCAN": 103.36, "PBEsol": 103.27}, "standard_deviation_of_their_initial_state_shifts_in_PBEsol_eV": 0.21, "slope_of_the_layer's_initial_state_shifts_along_z_in_PBEsol_eV_per_nm": -0.34, "part of the line that is screening by the other layers, in the continuum model, eV": -0.55}, {"line": "O 1s", "layer": "amorphous SiO₂ between interfaces 1 and 2", "inner_atoms": 14, "of_which_a_hole_counts_in_the_mean": 3, "shift_eV": "the zero", "O 1s binding energy from the valence edge of Si₀.₇₅Ge₀.₂₅, eV": {"HSE06": 532.23, "r²SCAN": 532.53, "PBEsol": 532.67}, "standard_deviation_of_their_initial_state_shifts_in_PBEsol_eV": 0.16, "slope_of_the_layer's_initial_state_shifts_along_z_in_PBEsol_eV_per_nm": -0.34, "part of the line that is screening by the other layers, in the continuum model, eV": -0.55}, {"line": "O 1s", "layer": "amorphous HfO₂", "inner_atoms": 27, "of_which_a_hole_counts_in_the_mean": 3, "shift_eV": {"HSE06": -1.34, "r²SCAN": -1.39, "PBEsol": -1.31}, "O 1s binding energy from the valence edge of Si₀.₇₅Ge₀.₂₅, eV": {"HSE06": 530.89, "r²SCAN": 531.14, "PBEsol": 531.36}, "standard_deviation_of_their_initial_state_shifts_in_PBEsol_eV": 0.23, "slope_of_the_layer's_initial_state_shifts_along_z_in_PBEsol_eV_per_nm": 0.02, "part of the line that is screening by the other layers, in the continuum model, eV": 0.01}, {"line": "Si 2p", "layer": "amorphous SiO₂ between interfaces 3 and 4", "inner_atoms": 8, "of_which_a_hole_counts_in_the_mean": 3, "shift_eV": {"HSE06": 3.93, "r²SCAN": 4.02, "PBEsol": 3.61}, "Si 2p binding energy from the valence edge of Si₀.₇₅Ge₀.₂₅, eV": {"HSE06": 103.34, "r²SCAN": 103.55, "PBEsol": 103.44}, "standard_deviation_of_their_initial_state_shifts_in_PBEsol_eV": 0.53, "slope_of_the_layer's_initial_state_shifts_along_z_in_PBEsol_eV_per_nm": -0.11, "part of the line that is screening by the other layers, in the continuum model, eV": -0.56}, {"line": "O 1s", "layer": "amorphous SiO₂ between interfaces 3 and 4", "inner_atoms": 16, "of_which_a_hole_counts_in_the_mean": 3, "shift_eV": {"HSE06": 0.05, "r²SCAN": 0.04, "PBEsol": 0.03}, "O 1s binding energy from the valence edge of Si₀.₇₅Ge₀.₂₅, eV": {"HSE06": 532.28, "r²SCAN": 532.57, "PBEsol": 532.7}, "standard_deviation_of_their_initial_state_shifts_in_PBEsol_eV": 0.33, "slope_of_the_layer's_initial_state_shifts_along_z_in_PBEsol_eV_per_nm": -0.11, "part of the line that is screening by the other layers, in the continuum model, eV": -0.55}], "the_same_atoms_in_the_clean_stack": [{"atom": "Si4", "place": "0.4 Å into the Si₀.₇₅Ge₀.₂₅ from interface 4", "bonds_angstrom": {"H114": 1.486, "O110": 1.632, "Ge10": 2.356, "Ge15": 2.364}, "iao_charge": 0.73, "Si 2p shift, eV": {"HSE06": 1.06, "r²SCAN": 1.12, "PBEsol": 0.95}, "parts_of_PBEsol's_shift_eV": {"initial_state": 0.4, "final_state": 0.55}}, {"atom": "O110", "place": "0.1 Å into the amorphous SiO₂ from interface 4", "bonds_angstrom": {"Si4": 1.632, "Si3": 1.632}, "bond_angles_degrees": [145], "iao_charge": -0.9, "O 1s shift, eV": {"HSE06": -1.19, "r²SCAN": -1.17, "PBEsol": -1.14}, "parts_of_PBEsol's_shift_eV": {"initial_state": -0.15, "final_state": -0.99}}], "with_the_defect": [{"charge": "0", "net_spin_moment_mu_B": 0, "Fermi levels at which our DFT code's HSE06 has it lowest of the charges that stayed at the defect, in eV over the valence edge of Si₀.₇₅Ge₀.₂₅ where that layer comes nearest, in a gap of 0.91 eV": [0.0, 0.91], "place": "0.6 Å into the amorphous SiO₂ from interface 4", "new_bonds_angstrom": {"Si4–Br290": 2.23}, "atoms_with_a_hole": [{"atom": "Br290", "which": "added", "place": "1.5 Å into the amorphous SiO₂ from interface 4", "bonds_angstrom": {"Si4": 2.227}, "iao_charge": -0.21, "Br 3d₅/₂ binding energy from the valence edge of Si₀.₇₅Ge₀.₂₅, eV": {"HSE06": 69.16, "r²SCAN": 69.43, "PBEsol": 69.51}}, {"atom": "Si4", "which": "bonded to the added Br", "place": "0.4 Å into the Si₀.₇₅Ge₀.₂₅ from interface 4", "bonds_angstrom": {"O110": 1.614, "Br290": 2.227, "Ge15": 2.361, "Ge10": 2.366}, "iao_charge": 0.82, "Si 2p shift, eV": {"HSE06": 1.7, "r²SCAN": 1.73, "PBEsol": 1.52}, "parts_of_PBEsol's_shift_eV": {"initial_state": 1.07, "final_state": 0.45}, "change_eV": {"HSE06": 0.64, "r²SCAN": 0.61, "PBEsol": 0.56}, "parts_of_PBEsol's_change_eV": {"initial_state": 0.68, "final_state": -0.12}}, {"atom": "O110", "which": "2.2 Å from the defect's centre", "place": "at interface 4", "bonds_angstrom": {"Si4": 1.614, "Si3": 1.63}, "bond_angles_degrees": [149], "iao_charge": -0.9, "O 1s shift, eV": {"HSE06": -1.13, "r²SCAN": -1.11, "PBEsol": -1.08}, "parts_of_PBEsol's_shift_eV": {"initial_state": -0.08, "final_state": -1.0}, "change_eV": {"HSE06": 0.06, "r²SCAN": 0.07, "PBEsol": 0.05}, "parts_of_PBEsol's_change_eV": {"initial_state": 0.07, "final_state": -0.02}}], "near_atoms_angstrom": {"Br290": [0.47, 0.23, -0.98], "Si4": [-0.47, -0.23, 0.98], "O110": [-1.65, -1.27, 0.61], "Ge15": [1.09, -1.39, 2.33], "Ge10": [-1.65, 1.41, 2.2], "O155": [-2.16, -1.55, -2.49], "O115": [2.63, 2.59, -0.27], "Si3": [-2.58, -2.54, 1.02], "Si7": [2.72, -2.56, 1.09], "O152": [0.69, 3.38, -1.82], "O117": [2.34, -3.19, -0.36], "Si185": [2.29, 3.03, -1.77], "O199": [2.75, 1.86, -2.78], "Ge23": [2.51, 0.08, 3.65], "Si18": [-0.2, 2.72, 3.62], "O177": [3.7, -1.66, -2.07], "Si19": [-2.97, -0.02, 3.64], "Si20": [-0.18, -2.75, 3.81], "O192": [0.97, -1.53, -4.56]}, "PBEsol's initial-state changes of the near atoms' lines, with no hole, eV": {"Si4 2p": 0.68, "O110 1s": 0.07, "Ge15 2p": 0.06, "Ge10 2p": 0.11, "O155 1s": -0.04, "O115 1s": -0.1, "Si3 2p": 0.01, "Si7 2p": 0.02, "O152 1s": -0.07, "O117 1s": -0.01, "Si185 2p": -0.06, "O199 1s": -0.04, "Ge23 2p": 0.03, "Si18 2p": 0.04, "O177 1s": -0.02, "Si19 2p": 0.06, "Si20 2p": 0.02, "O192 1s": -0.04}}], "agreement_of_the_functionals_on_the_changes": {"margin": 0.1, "all methods": {"on_each_atom's_sign": {"agree": 1, "disagree": 0, "too_close_to_tell": 1}, "on_each_pair's_order": {"agree": 1, "disagree": 0}}, "r²SCAN against HSE06": {"on_each_atom's_sign": {"agree": 1, "disagree": 0, "too_close_to_tell": 1}, "on_each_pair's_order": {"agree": 1, "disagree": 0}, "mean_difference": -0.01, "mean_absolute_difference_as_percent_of_the_mean_size": 5.7, "mean_absolute_difference_in_changes_between_atoms_as_percent_of_their_mean_size": 6.9}, "PBEsol against HSE06": {"on_each_atom's_sign": {"agree": 1, "disagree": 0, "too_close_to_tell": 1}, "on_each_pair's_order": {"agree": 1, "disagree": 0}, "mean_difference": -0.045, "mean_absolute_difference_as_percent_of_the_mean_size": 12.9, "mean_absolute_difference_in_changes_between_atoms_as_percent_of_their_mean_size": 12.1}}, "median minutes for one hole on 32 CPUs, with each functional starting from the last one's orbitals": {"PBEsol": 14.1, "r²SCAN": 11.9, "HSE06": 73.0}, "run_times": ["single points of the ground state in VASP, in PBEsol, then r²SCAN, then HSE06, 2 runs (289 atoms): 5,301 to 6,325 s each on 32 vCPUs (AMD EPYC, Intel Xeon).", "single points with a core hole in VASP, in PBEsol, then r²SCAN, then HSE06, 21 runs (289 atoms): 3,686 to 10,759 s each on 32 vCPUs (AMD EPYC, Intel Xeon).", "single points with a core hole and no empty bands in VASP, from PBEsol's ground state, in PBEsol, then r²SCAN, 3 runs (289 atoms): 1,570 to 3,064 s each on 32 vCPUs (AMD EPYC, Intel Xeon)."]}